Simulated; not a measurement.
{"material": "amorphous Ge₁₄Te₇₈Se₈", "nominal_atomic_percent": {"Ge": 14.0, "Se": 8.0, "Te": 78.0}, "how_its_cells_were_made": "A learned potential (a NEP) cooled 6 melts of about 100 atoms (starting temperature 1200 K) at 0.7 K/ps, under 0.3 GPa, and another, PET-MAD, annealed them. VASP, in r²SCAN+rVV10 without spin, then relaxed each glass's atoms and volume at 0 K. The melts were cooled under a load, which was chosen to bring six trial glasses near their measured densities. So fast a quench leaves more disorder than a real glass has, and the composition may really crystallise or unmix.", "cell": "Number 5 of 6. One cell's values scatter about the glass's.", "atoms_in_the_cell": {"Ge": 14, "Se": 8, "Te": 78}, "structure": {"method": "A learned potential's quench, last relaxed in r²SCAN+rVV10 by our DFT code.", "cubic_cell_side_angstrom": 15.309, "positions_angstrom": {"Ge": [[0.17, 11.58, 5.45], [14.64, 3.13, 11.88], [14.56, 9.07, 7.96], [4.03, 0.51, 2.6], [11.6, 7.31, 7.67], [12.1, 12.73, 5.28], [5.04, 9.62, 12.91], [2.06, 3.49, 1.88], [13.19, 7.45, 0.0], [5.78, 12.34, 15.04], [13.41, 7.59, 11.17], [6.44, 12.96, 3.31], [3.11, 7.14, 1.63], [9.59, 12.94, 5.15]], "Se": [[13.36, 10.78, 4.68], [4.18, 2.88, 2.82], [3.16, 14.6, 4.39], [0.73, 10.89, 7.69], [12.24, 9.58, 8.07], [0.05, 8.44, 10.11], [3.94, 11.57, 13.72], [4.78, 12.04, 1.9]], "Te": [[4.99, 4.08, 7.36], [11.25, 9.19, 14.79], [9.13, 12.09, 12.11], [2.07, 4.53, 6.94], [7.89, 10.81, 14.83], [9.93, 0.14, 4.35], [2.33, 3.64, 14.55], [13.84, 2.23, 6.68], [3.71, 0.74, 7.92], [14.72, 8.8, 1.68], [4.64, 0.16, 12.57], [10.62, 3.43, 3.95], [13.48, 3.5, 0.32], [1.7, 8.81, 0.2], [12.47, 5.72, 9.57], [0.06, 14.16, 5.69], [9.33, 5.0, 10.52], [7.82, 3.17, 7.56], [14.55, 6.51, 13.24], [7.88, 12.37, 7.04], [13.35, 11.59, 11.56], [11.22, 9.23, 2.35], [7.99, 3.66, 4.6], [0.12, 1.85, 2.57], [1.06, 4.28, 9.6], [12.09, 0.53, 13.1], [5.98, 14.57, 10.31], [8.64, 11.59, 3.1], [4.58, 5.91, 15.21], [9.39, 15.06, 8.65], [11.28, 12.88, 13.88], [15.13, 7.47, 5.99], [10.55, 12.84, 9.76], [1.98, 10.73, 3.86], [9.05, 7.0, 7.34], [6.67, 14.71, 14.34], [1.32, 15.26, 11.49], [9.36, 6.11, 14.49], [7.07, 3.18, 10.71], [9.69, 13.9, 0.63], [2.65, 0.0, 0.44], [3.27, 7.91, 11.91], [5.58, 6.59, 6.42], [8.65, 8.96, 5.38], [13.24, 13.73, 7.41], [6.6, 10.49, 10.94], [12.59, 6.59, 5.38], [5.18, 5.2, 11.4], [12.19, 3.45, 13.07], [6.89, 1.05, 5.32], [0.28, 1.73, 14.02], [4.57, 12.22, 9.87], [8.31, 7.06, 12.03], [11.1, 2.97, 7.05], [11.96, 5.58, 1.44], [2.09, 1.9, 5.97], [1.55, 5.71, 3.14], [7.53, 4.07, 14.86], [9.12, 7.56, 3.04], [6.27, 8.38, 14.86], [8.53, 2.08, 13.26], [10.95, 1.87, 9.69], [14.02, 0.76, 10.59], [3.28, 8.7, 5.39], [3.14, 3.26, 11.1], [14.22, 3.69, 4.4], [15.18, 11.4, 13.54], [14.22, 13.0, 0.36], [10.37, 1.24, 0.06], [3.46, 8.86, 9.31], [5.52, 13.41, 5.74], [1.41, 12.98, 1.43], [11.55, 9.37, 11.69], [6.71, 0.21, 2.52], [2.02, 14.14, 8.99], [12.4, 14.52, 3.4], [4.87, 8.32, 3.19], [6.09, 8.21, 8.66]]}}, "density": {"method": "The volume that VASP's r²SCAN+rVV10 gave after the learned potential's quench.", "known_error": "It was about 4% under the measured density in 32 chalcogenide glasses and films.", "g_per_cm3": 5.37}, "thermal_conductivity": {"method": "Calculated by the harmonic theory of Allen and Feldman, in r²SCAN+rVV10 without spin, by our plane-wave PAW DFT code. That relaxed the cell's atoms again at its volume, to 0.003 eV/Å, and found its force constants by perturbation theory, at 300 eV and Γ. They were interpolated to 4×4×4 wavevectors, with the long-ranged forces of the Born charges. A mode's diffusivity sums its couplings to the others by the heat flux, and we gave that sum's delta function a Gaussian's standard deviation of 0.27 meV, which is four spacings of the lower half of the modes. The modes have Bose–Einstein statistics, and the structure is frozen at every temperature. Anharmonicity, the long free paths of sound waves, any electrons' heat and a film's interfaces are left out.", "known_error": "It usually reads low, and it failed its check on changes. For about 35 chalcogenide glasses and films at room temperature, it gave a median of about 0.75 of the measured value, and 0.6 to 1.15 for eight in ten. Most bulk selenides read about 0.7, as did Ge₂Sb₂Te₅, the best-measured film, while one laboratory's films and two Te-rich glasses mostly read high. It followed the changes among bulk Ge–Ga–Se glasses, but among like tellurides it did worse than assuming none. Other temperatures are unchecked, and many such glasses soften or crystallise below 600 K.", "cautions": ["Some of these results are doubtful; see the notes after them."], "at_300_k_w_per_m_k": 0.13, "along_x_y_and_z_at_300_k_w_per_m_k": [0.14, 0.113, 0.138], "by_temperature_w_per_m_k": {"100 K": 0.124, "150 K": 0.128, "200 K": 0.129, "250 K": 0.13, "300 K": 0.13, "400 K": 0.131, "500 K": 0.131, "600 K": 0.131}, "notes_on_the_results": {"cautions": ["In this cell, some interpolated modes away from Γ are imaginary, and are left out."]}}, "dielectric_response": {"method": "Perturbation theory in r²SCAN+rVV10 by our DFT code, on one shifted k-point, with the ions' part from the harmonic modes at Γ. One soft mode can dominate that part in a cell.", "known_error": "These weren't checked against measurements, and defect levels in a quenched cell's gap can inflate them. In 99 chalcogenide cells the electronic constant was a median 6% above that of a method in VASP, and the static one 9%. In this cell, the program warned that the k-points may be too few for this response.", "electronic_dielectric_constant": 15.3, "static_dielectric_constant": 33.8, "mean_born_charges_e": {"Ge": 2.14, "Se": -1.92, "Te": -0.19}}, "run_times": ["r²SCAN+rVV10 relaxation, perturbation theory with a field and Allen–Feldman sums in our DFT code (100 atoms): 3,458 s on 16 vCPUs (AMD EPYC)."]}